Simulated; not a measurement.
{"formula": "Ag2CuAlTe4", "space_group": "I-4", "property": "relaxed structure and formation energy", "method": {"name": "r²SCAN+rVV10", "program": "dft"}, "notes": ["A learned potential took the relaxation's first steps, and DFT finished it. No distortion of lower symmetry was looked for, except any that an order of spins or orbitals brings, so the crystal may be unstable against one.", "The values with spin–orbit coupling rest on a further run, with no atom moved. All the others leave it out.", "The hull is built from a list of measured and predicted phases of these elements, in the same method. Most of those were relaxed by a learned potential and then loosely by DFT, which in a few left the potential's cell as it was.", "In our tests the cohesive energies of 22 transition metals missed by 0.4 eV per atom on average, and a compound carries its elements' errors in proportion.", "The states at the Fermi level are averaged over about 0.1 eV.", "A label such as Ag1 counts that element's sites, in the structure's order.", "The formation energy is relative to fcc Ag, fcc Cu, fcc Al and trigonal Te.", "Our list of phases has no other structure of this formula, so none was compared."], "caution": "Some of these results are doubtful; see the notes after them.", "values": {"formation_energy_eV_per_atom": -0.168, "energy_above_hull_meV_per_atom": 63, "cohesive_energy_eV_per_atom": 3.2, "band_gap_eV": 0.0, "states_at_fermi_level_per_eV_per_atom": 0.77, "unenhanced_sommerfeld_coefficient_mJ_per_K2_per_mol_of_atoms": 1.81, "density_g_per_cm3": 5.89, "volume_Å3_per_atom": 28.76, "magnetic_order": "none", "formation_energy_with_spin_orbit_eV_per_atom": -0.171, "band_gap_with_spin_orbit_eV": 0.0, "states_at_fermi_level_with_spin_orbit_per_eV_per_atom": 0.61, "dimensions_of_bonding": 3, "is_polar": false, "nearest_neighbours_Å": {"Cu–Te": 2.53, "Al–Te": 2.62, "Ag–Te": 2.73}, "neighbours": {"Ag1": "4 Te at 2.74 Å [AgTe₄ tetrahedron, angles 107 to 115°]", "Ag2": "4 Te at 2.73 Å [AgTe₄ tetrahedron]", "Cu": "4 Te at 2.53 Å [CuTe₄ tetrahedron]", "Al": "4 Te at 2.62 Å [AlTe₄ tetrahedron]", "Te": "1 Cu at 2.53 Å, 1 Al at 2.62 Å and 2 Ag at 2.73 and 2.74 Å"}, "lowest_mixture_of_other_formulas": [{"formula": "AgAlTe2", "space_group": "I-42d", "share_of_atoms": 0.5, "formation_energy_eV_per_atom": -0.398, "structure_is_from": "the Materials Project"}, {"formula": "CuTe", "space_group": "Pmmn", "share_of_atoms": 0.25, "formation_energy_eV_per_atom": -0.069, "structure_is_from": "the Materials Project"}, {"formula": "Ag2Te", "space_group": "P2_1/c", "share_of_atoms": 0.188, "formation_energy_eV_per_atom": -0.081, "structure_is_from": "the Materials Project"}, {"formula": "Te", "share_of_atoms": 0.062}], "energy_above_that_mixture_meV_per_atom": 63}, "structure": {"cell": {"a": 6.19, "c": 12.008}, "sites": [["Ag", "2a", 0, 0, 0], ["Ag", "2c", 0, 0.5, 0.25], ["Cu", "2b", 0, 0, 0.5], ["Al", "2d", 0, 0.5, 0.75], ["Te", "8g", 0.2284, 0.2438, 0.622]], "relaxed_in": "r²SCAN+rVV10", "before_relaxation": {"source": "a calculated one from the Alexandria database", "space_group": "I-4", "cell": {"a": 6.263, "c": 12.247}, "sites": [["Ag", "2a", 0, 0, 0], ["Ag", "2c", 0, 0.5, 0.25], ["Cu", "2b", 0, 0, 0.5], ["Al", "2d", 0, 0.5, 0.75], ["Te", "8g", 0.228, 0.2444, 0.6224]]}}, "notes_on_the_results": {"notes": ["Through its 4 Te, each Ag shares corners with 4 Ag (Ag–Te–Ag 104°), 4 Cu and 4 Al. Through its 4 Te, Cu shares corners with 8 Ag and 4 Al. Through its 4 Te, Al shares corners with 8 Ag and 4 Cu.", "No lower state came from starting with parallel spins.", "Spin–orbit coupling's change in the states at the Fermi level is so large that it may come from a sharp peak in the density of states, and is then unreliable."], "on_the_method": {"known_error": "On compounds with a large volume per atom in our tests, it missed measured formation enthalpies by 0.06 eV per atom and volumes by 1.7% on average. Its competing phases and elements may have used any of our builds. Put on one zero, their energies agreed within 0.13 meV per atom in nine of ten, but about one magnetic run in fifty ended in another state."}}, "run_times": {"relaxation_and_ground_state": ["The learned potential PET-MAD, first guess at the structure, which DFT may not use (8 atoms): 18 s on 4 vCPUs (AMD EPYC).", "r²SCAN+rVV10 single point, 4 runs (8 atoms): from 11 s (128 k-points, light settings) to 17 s (36 k-points, spin-polarised) on 4 vCPUs (AMD EPYC), summing to 59 s.", "r²SCAN+rVV10 single point (8 atoms, 432 k-points): 11 s on 16 vCPUs (Intel Xeon).", "r²SCAN+rVV10 relaxation (8 atoms, 200 k-points, 5 steps): 17 s on 16 vCPUs (AMD EPYC).", "r²SCAN+rVV10 single point with band energies (8 atoms, 200 k-points, bands at 162 k-points): 16 s on 16 vCPUs (AMD EPYC).", "r²SCAN+rVV10 single point with density of states (8 atoms, 75 k-points, 600-point k-mesh for the density of states): 10 s on 16 vCPUs (AMD EPYC).", "r²SCAN+rVV10+SOC single point with density of states (8 atoms, 75 k-points, 600-point k-mesh for the density of states): 45 s on 16 vCPUs (AMD EPYC).", "Together these used 32 vCPU-minutes."]}}